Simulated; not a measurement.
{"formula": "Y3WB7", "space_group": "Cmcm", "property": "surface energy and work function", "of": {"face": "(0 1 0)", "terminations": ["2 B, with 2 Y at 0.45 Å beneath it as cut", "2 B, with Y at 0.26 Å beneath it as cut"]}, "method": {"name": "r²SCAN on a slab", "program": "dft", "known_error": "In our r²SCAN tests, work functions were 0.2 eV too low on average and up to 0.7 (37 faces of 16 crystals), and five elements' mean surface energies within 21% of measurement; compounds' are untested."}, "notes": ["The surface stress is rough: in our test on one face of a metal, it went from 0.8 to 1.9 N/m with the mesh and the thickness.", "The cut breaks 30.4 Y–B (2.65 to 2.75 Å), 18.2 Y–Y (3.46 to 3.67 Å), 6.1 B–B (1.84 Å) and 3.0 Y–W (3.04 Å) bonds per nm², besides 3.0 Y–B (3.40 Å) contacts, for the two new faces together.", "The slab's two sides differ, so its energy and stress are their means, and any pair of numbers is in the order of the terminations.", "The slab is bare and stoichiometric. A learned potential (PET-OMat) chose its cut and starting positions, from which r²SCAN relaxed it, with its middle held. A reconstruction may have been missed, and no other thickness was tried.", "The values leave out spin–orbit coupling."], "structure": {"cell": {"a": 3.468, "b": 15.999, "c": 9.483}, "sites": [["Y", "4c", 0, 0.2436, 0.25], ["Y", "8f", 0, 0.1066, 0.5602], ["W", "4c", 0, 0.0536, 0.25], ["B", "4c", 0, 0.4563, 0.25], ["B", "8f", 0, 0.2724, 0.5337], ["B", "8f", 0, 0.3655, 0.6473], ["B", "8f", 0, 0.4802, 0.5924]], "relaxed_in": "r²SCAN", "starting_structure": "a measured one from the Crystallography Open Database", "slab": {"atoms": 44, "thickness_A": 16.0, "surface_cell": {"a": 3.47, "b": 9.48, "gamma": 90.0}}}, "values": {"mean_surface_energy_J_per_m2": 1.92, "work_function_eV": [3.58, 3.24], "mean_tensile_surface_stress_averaged_over_directions_N_per_m": 2.9, "outer_atoms_move_out_from_slab_middle_A": [{"B": -0.23}, {"B": -0.18}]}, "ground_state": {"method": "r²SCAN", "program": "dft", "energy_above_hull_meV_per_atom": 0, "magnetic_order": "none"}, "run_times": {"this_property": ["The learned potential PET-OMat, first guess at the structure, which DFT may not use (22 atoms): 13 s on 4 vCPUs (AMD EPYC).", "The learned potential PET-OMat, screening and relaxations of candidate slabs, 4 runs: from 10 s (at most 112 atoms) to 3.9 min (at most 112 atoms, 14 faces) on 16 vCPUs, summing to 6.4 min.", "r²SCAN relaxation in a fixed cell, 3 runs (cell with vacuum): from 40 s (44 atoms, 44 k-points, 6 steps) to 3.3 min (132 atoms, 12 k-points, 9 steps) on 16 vCPUs (AMD EPYC), summing to 6.0 min.", "r²SCAN single point, 6 runs: from 24 s (22 atoms, 784 k-points) to 2.8 min (132 atoms, 24 k-points, cell with vacuum) on 16 vCPUs (AMD EPYC), summing to 7.9 min.", "Together these used 5.4 vCPU-hours.", "These runs were for 3 cuts of its faces together."]}}